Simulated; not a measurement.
{"formula": "ZnRh2O4", "space_group": "Fd-3m", "property": "point defect", "of": {"defect": "N on O's site"}, "method": {"name": "HSE06 supercell at one k-point, with the atoms held where r²SCAN left them after a search in PBEsol, and corrected for its size", "program": "VASP 6.6.1, with our DFT code for the band gap and the permittivities, and pydefect 0.10.1 for the correction"}, "notes": ["Charges from +1 to −1 were calculated, in a supercell of 84 atoms whose images lie 10.4 Å apart. There, at one mean-value k-point, away from Γ, VASP relaxed eight defect structures with PBEsol, and then, with r²SCAN, the best at each charge that the defect held. A relaxation stops, often at its first step in the second functional, once it is predicted to gain under 4 meV more in the first or 8 meV in the second, and that gain is counted. One that runs out of steps may have up to 50 meV left. The size correction (after Kumagai and Oba) uses a static permittivity of 11.0.", "Only the nearest neighbours are listed, so longer bonds may be left out.", "In such a compound of Rh, HSE06's gap may be too wide as well as too narrow, and the levels' depths err with it.", "The remaining notes are on the crystal's structure and ground state.", "The gap of an oxide of Zn, Cd, In or tetravalent Sn in r²SCAN is often half the real one."], "caution": "Some of these results are doubtful; see the notes after them.", "values": {"host_band_gap_eV": 2.9, "stable_charges": [0, -1], "transition_levels": [{"charges": "0/-1", "above_valence_band_eV": null, "below_conduction_band_eV": null}]}, "structure": {"origin_choice": 2, "cell": {"a": 8.521}, "sites": [["Zn", "8a", 0.125, 0.125, 0.125], ["Rh", "16d", 0.5, 0.5, 0.5], ["O", "32e", 0.2599, 0.2599, 0.2599]], "relaxed_in": "r²SCAN", "starting_structure": "a measured one from the Crystallography Open Database"}, "ground_state": {"method": "r²SCAN", "program": "our DFT code", "energy_above_hull_meV_per_atom": 0, "magnetic_order": "none"}, "notes_on_the_results": {"notes": ["VASP then ran HSE06 on two of the defect's structures and on the perfect cell, with the atoms held. Those are the states that were stable in r²SCAN or might become so, and the hybrid hasn't tested any other charge. The valence-band top is the perfect cell's highest level, moved by r²SCAN's step from its k-point to the true top, and the gap of 2.9 eV is HSE06's by our DFT code.", "A carrier that is widely spread in r²SCAN isn't shown to be localised in the hybrid. In so small a cell its exchange with itself and the size correction then make its level too deep, so that isn't settled. In our tests such acceptors came out 0.15 to 0.35 eV deeper than measured.", "As the Fermi level rises through the gap, the defect's charge goes from 0 to −1. (0/−1) isn't settled, and came out 0.95 eV above the valence-band top and 1.95 eV below the conduction-band bottom. No positive state was found to be stable in the gap.", "Counting from the valence-band top, the study from r²SCAN's energies, in the same gap, has (0/−1) not settled.", "At a charge of −1, it has 1 Zn at 1.95 Å and 3 Rh at 1.98 Å, where O had 1 Zn at 1.99 Å and 3 Rh at 2.05 Å. At a charge of 0, with one unpaired electron and 72% of the atoms' spin on one N and three Rh, it has 3 Rh at 1.96 Å and 1 Zn at 2.01 Å, where O had 1 Zn at 1.99 Å and 3 Rh at 2.05 Å.", "At a charge of 0, HSE06 leaves a force of 1.5 eV/Å, net of any in the perfect cell, on an atom, so that state might gain up to some tenths of an eV by relaxing. At a charge of 0 the structure wasn't relaxed in the hybrid, and may spread the hole too far in so polar a crystal, so its level may be deeper."], "on_the_method": {"known_error": "Only two deep acceptors' levels were checked, which were 0.06 and 0.13 eV deeper than measured."}}, "run_times": {"this_property": ["Our DFT code, r²SCAN single point (14 atoms, 4×4×4 k-mesh): 4 s on 4 vCPUs (AMD EPYC 9R14).", "Our DFT code, HSE06 single point with band energies (14 atoms, 5×5×5 k-mesh, bands at 3 k-points): 57 s on 16 vCPUs (AMD EPYC).", "Our DFT code, r²SCAN single point with band energies (14 atoms, 5×5×5 k-mesh, bands at 4 k-points): 7 s on 4 vCPUs (AMD EPYC).", "Our DFT code, r²SCAN DFPT Γ-point phonons, permittivity and Born charges with their ground state (14 atoms, 5×5×5 k-mesh, further k-points of its own for the field's response): 37 s on 16 vCPUs (AMD EPYC).", "pydefect, finite-size charge corrections, 14 runs: 2 to 4 s each on 4 vCPUs, summing to 42 s.", "Its runs, timed or not, include those on the perfect crystal, and the semilocal search for the defect's structures."]}}